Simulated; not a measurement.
{"formula": "NiCu3", "space_group": "Pmmm", "property": "relaxed structure and formation energy", "method": {"name": "r²SCAN", "program": "dft", "known_error": "On alloys and other crystals with few anions or none in our tests, it missed measured formation enthalpies by 0.05 eV per atom and volumes by 1.5% on average. Its competing phases and elements may have used one too. Put on one zero, their energies agreed within 0.13 meV per atom in nine of ten, but about one magnetic run in fifty ended in another state."}, "notes": ["A learned potential took the relaxation's first steps, and DFT finished it. No distortion of lower symmetry was looked for, except any that an order of spins or orbitals brings, so the crystal may be unstable against one.", "The hull is built from a list of measured and predicted phases of these elements, in the same method. Most of those were relaxed by a learned potential and then loosely by DFT, which in a few left the potential's cell as it was.", "In our tests the cohesive energies of 22 transition metals missed by 0.4 eV per atom on average, and a compound carries its elements' errors in proportion.", "The states at the Fermi level are averaged over about 0.1 eV.", "A label such as Cu1 counts that element's sites, in the structure's order.", "The formation energy is relative to ferromagnetic fcc Ni and fcc Cu."], "values": {"formation_energy_eV_per_atom": 0.029, "energy_above_hull_meV_per_atom": 29, "cohesive_energy_eV_per_atom": 4.06, "band_gap_eV": 0.0, "states_at_fermi_level_per_eV_per_atom": 0.48, "unenhanced_sommerfeld_coefficient_mJ_per_K2_per_mol_of_atoms": 1.13, "density_g_per_cm3": 9.3, "volume_Å3_per_atom": 11.13, "magnetic_order": "none", "dimensions_of_bonding": 3, "is_polar": false, "nearest_neighbours_Å": {"Cu–Cu": 2.48, "Ni–Cu": 2.49}, "neighbours": {"Ni": "10 Cu (8 at 2.49 and 2 at 2.52 Å) and 2 Ni at 2.51 Å [cuboctahedron]", "Cu1": "10 Cu at 2.51 Å and 2 Ni at 2.52 Å [cuboctahedron]", "Cu2": "8 Cu (1 at 2.48, 6 at 2.51 and 1 at 2.55 Å) and 4 Ni at 2.49 Å [cuboctahedron]"}, "lowest_mixture_of_other_formulas": [{"formula": "Cu", "share_of_atoms": 0.75}, {"formula": "Ni", "share_of_atoms": 0.25}], "energy_above_that_mixture_meV_per_atom": 29}, "measured": ["Measured on Cu0.75Ni0.25 (alloy, Fm-3m): band gap 0 eV (metallic, no gap)."], "structure": {"cell": {"a": 2.513, "b": 3.518, "c": 5.034}, "sites": [["Ni", "1a", 0, 0, 0], ["Cu", "1c", 0, 0, 0.5], ["Cu", "2t", 0.5, 0.5, 0.2463]], "relaxed_in": "r²SCAN", "before_relaxation": {"source": "a calculated one from the Alexandria database", "space_group": "Pmmm", "cell": {"a": 2.558, "b": 3.553, "c": 5.1}, "sites": [["Ni", "1a", 0, 0, 0], ["Cu", "1c", 0, 0, 0.5], ["Cu", "2t", 0.5, 0.5, 0.2467]]}}, "notes_on_the_results": {"notes": ["Another structure of this formula, one built by analogy with a form of PdCu₃, in space group P4/mmm, lies 3 meV per atom below the crystal, which counts as a tie, and has nearly the same volume.", "No lower state came from starting with parallel or opposed spins."]}, "run_times": {"relaxation_and_ground_state": ["The learned potential PET-OMat, first guess at the structure, which DFT may not use (4 atoms): 9 s on 4 vCPUs (AMD EPYC).", "r²SCAN single point, 14 runs: from 6 s (4 atoms, 700 k-points, light settings) to 26 s (8 atoms, 352 k-points, spin-polarised, light settings) on 4 vCPUs, summing to 3.2 min.", "r²SCAN relaxation (4 atoms, 864 k-points, 6 steps): 13 s on 4 vCPUs (AMD EPYC).", "r²SCAN relaxation (4 atoms, 4,760 k-points, 7 steps): 14 s on 16 vCPUs (AMD EPYC).", "r²SCAN single point with band energies (4 atoms, 1,008 k-points, bands at 695 k-points): 20 s on 4 vCPUs (Intel Xeon).", "Together these used 19 vCPU-minutes."]}}